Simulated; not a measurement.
{"formula": "Rh6Sn4B", "space_group": "P6_3/mmc", "property": "surface energy and work function", "of": {"face": "(0 0 0 1)", "terminations": ["3 Rh, with Sn at 0.24 Å beneath it as cut", "2 Sn, with 3 Rh at 2.15 Å beneath it as cut"]}, "method": {"name": "r²SCAN on a slab", "program": "dft", "known_error": "In our r²SCAN tests, work functions were 0.2 eV too low on average and up to 0.7 (37 faces of 16 crystals), and five elements' mean surface energies within 21% of measurement; compounds' are untested."}, "notes": ["The surface stress is rough: in our test on one face of a metal, it went from 0.8 to 1.9 N/m with the mesh and the thickness.", "The cut breaks 22.0 Rh–Sn (2.69 to 2.70 Å) bonds per nm², for the two new faces together.", "The slab's two sides differ, so its energy and stress are their means, and any pair of numbers is in the order of the terminations.", "The slab is bare and stoichiometric. A learned potential (PET-OMat) chose its cut and starting positions, from which r²SCAN relaxed it, with its middle held. A reconstruction may have been missed, and no other thickness was tried.", "The values leave out spin–orbit coupling."], "structure": {"cell": {"a": 5.614, "c": 13.752}, "sites": [["Rh", "12k", 0.1679, 0.3358, 0.0936], ["Sn", "2b", 0, 0, 0.25], ["Sn", "2c", "1/3", "2/3", 0.25], ["Sn", "4f", "1/3", "2/3", 0.5759], ["B", "2a", 0, 0, 0]], "relaxed_in": "r²SCAN", "starting_structure": "a measured one from the Crystallography Open Database", "slab": {"atoms": 22, "thickness_A": 13.8, "surface_cell": {"a": 5.61, "b": 5.61, "gamma": 120.0}}}, "values": {"mean_surface_energy_J_per_m2": 1.55, "work_function_eV": [5.03, 4.55], "mean_tensile_surface_stress_averaged_over_directions_N_per_m": 1.4, "outer_atoms_move_out_from_slab_middle_A": [{"Rh": -0.15}, {"Sn": {"least": -0.03, "greatest": 0.09}}]}, "ground_state": {"method": "r²SCAN", "program": "dft", "energy_above_hull_meV_per_atom": 0, "magnetic_order": "none"}, "notes_on_the_results": {"notes": ["Another cut of this face gives 1.46 J/m²."]}, "run_times": {"this_property": ["The learned potential PET-OMat, first guess at the structure, which DFT may not use (22 atoms): 8 s on 4 vCPUs (Intel Xeon).", "The learned potential PET-OMat, screening and relaxations of candidate slabs, 4 runs: from 58 s (at most 112 atoms, 1 face) to 4.8 min (at most 112 atoms, 11 faces) on 16 vCPUs (AMD EPYC), summing to 8.9 min.", "r²SCAN relaxation in a fixed cell, 5 runs (cell with vacuum): from 20 s (22 atoms, 49 k-points, 5 steps) to 3.7 min (66 atoms, 21 k-points, 5 steps) on 16 vCPUs (AMD EPYC), summing to 9.8 min.", "r²SCAN single point, 9 runs: from 16 s (22 atoms, 500 k-points) to 5.2 min (66 atoms, 40 k-points, cell with vacuum) on 16 vCPUs (AMD EPYC), summing to 17 min.", "Together these used 9.5 vCPU-hours.", "These runs were for 5 cuts of its faces together."]}}